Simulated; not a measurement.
{"formula": "Nb3V8In", "space_group": "P3m1", "property": "Bader charges", "method": {"name": "r²SCAN, with Bader's analysis of the density", "program": "our DFT code", "known_error": "In our tests on over 100 crystals, our DFT code's and VASP's mean charges of an element differed by 0.01 e in the median, and by about 0.3 e at most, in perchlorates, where our DFT code's match a calculation with all the electrons."}, "notes": ["Sites are numbered by element in the order of the structure's list, and are given only where an element's atoms differ by 0.05 e or more.", "A Bader charge is not an oxidation state: in a salt it's usually smaller, and in an alloy it also counts how the atoms share the space.", "Our own script averages the atoms' charges, and gives any maximum of the density on a bond between two like atoms of a non-metal or metalloid to those atoms.", "Electrons between the atoms, as in an electride, count as an atom's unless the density has a maximum there."], "structure": {"cell": {"a": 5.05, "c": 8.276}, "sites": [["Nb", "1a", 0, 0, 0], ["Nb", "1a", 0, 0, 0.3696], ["Nb", "1b", "1/3", "2/3", 0.4905], ["V", "1c", "2/3", "1/3", 0.4346], ["V", "1c", "2/3", "1/3", 0.9395], ["V", "3d", 0.4998, 0.5002, 0.1855], ["V", "3d", 0.8366, 0.1634, 0.6762], ["In", "1b", "1/3", "2/3", 0.8691]], "relaxed_in": "r²SCAN", "starting_structure": "a calculated one from the Alexandria database"}, "values": {"mean_charges_e": {"Nb": 0.4, "V": -0.09, "In": -0.51}, "charges_of_unlike_sites_e": {"Nb1": 0.31, "Nb2": 0.49, "Nb3": 0.41}, "mean_basin_volumes_Å3": {"Nb": 17.2, "V": 13.8, "In": 20.5}}, "ground_state": {"method": "r²SCAN", "program": "our DFT code", "energy_above_hull_meV_per_atom": 76, "magnetic_order": "none"}, "run_times": {"this_property": ["Our DFT code, r²SCAN single point with Bader charges (12 atoms, 576 k-points): 73 s on 4 vCPUs (Intel Xeon)."]}}